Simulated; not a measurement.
{"formula": "SrCa2GeN", "space_group": "P4/mmm", "property": "magnetic ground state among collinear orders", "method": {"name": "r²SCAN", "program": "dft", "known_error": "On metals with no moment on V to Ni or in an f shell in our tests, it told rightly whether a magnet has a net moment or is an antiferromagnet in 4 of 7, gave moments to 7 of 18 that have no magnetic order, and made weak magnets' moments several times too large. Its competing phases and elements may have used any of our builds. Put on one zero, their energies agreed within 0.13 meV per atom in nine of ten, but about one magnetic run in fifty ended in another state."}, "notes": ["The moments are spins alone, and a site's is that within a sphere whose radius is about 0.4 of its atom's shortest bond."], "caution": "Some of these results are doubtful; see the notes after them.", "values": {"magnetic_order": "antiferromagnetic", "kind_of_order_is_decided_in_this_method": false, "net_moment_μB_per_formula_unit": 0.0, "site_moments_μB": {"Ge": [0.17, -0.17]}, "list_of_orders": [{"order": "parallel spins (0.3 μB on Ge)", "energy_meV_per_magnetic_atom": 0}, {"order": "the ground state's order (spins opposed in all of the Ge–Ge pairs at 5.17 Å)", "energy_meV_per_magnetic_atom": 2.3}, {"order": "no moments", "energy_meV_per_magnetic_atom": 7.5}]}, "structure": {"cell": {"a": 4.799, "c": 5.174}, "sites": [["Sr", "1a", 0, 0, 0], ["Ca", "2e", 0, 0.5, 0.5], ["Ge", "1c", 0.5, 0.5, 0], ["N", "1b", 0, 0, 0.5]], "relaxed_in": "r²SCAN", "starting_structure": "a calculated one from the Alexandria database"}, "ground_state": {"method": "r²SCAN", "program": "dft", "energy_above_hull_meV_per_atom": 56}, "notes_on_the_results": {"notes": ["By their coarse meshes of k-points, the list's energies can be several meV off.", "The magnetic order is undecided, since the lowest states are too close to rank with confidence. One of them has a net moment of 0.4 μB per formula unit, and the values are for another. Spins are parallel out to 4.80 Å, and opposed in all of the Ge–Ge pairs at 5.17 Å and in none at 6.79 Å. The spins form alternating (001) layers, 5.2 Å apart. DFT often gives a metal weak moments that the real one lacks, so this one's may not be real.", "This is the lowest state found from seven collinear starts. The list's distances and energies, per Ge, are from rougher runs with fewer k-points, on the structure relaxed from parallel spins. With the full k-points, and relaxed only where that promised a gain, this state lies 0.5 meV per Ge below parallel spins. Relaxing this order promised next to no gain, so its structure is the one to which the parallel start relaxed."]}}